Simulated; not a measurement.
{"formula": "MoTe2", "space_group": "Pmn2_1", "property": "one free layer's structure and bands, and the energy to peel it off the crystal", "method": {"name": "r²SCAN+rVV10", "program": "dft", "known_error": "In our tests its exfoliation energies lay within the wide scatter of measurements for three crystals and 35% under the one measurement for a fourth, and of gapless layers only graphene has been compared, whose work function it put 0.3 eV too low."}, "notes": ["The layer's values leave out spin–orbit coupling.", "The shortest contact between the crystal's layers is Te–Te.", "The layer was relaxed with about 14 Å of vacuum between its images, keeping its symmetry, and wasn't tested for distortions or unstable vibrations. Its cell is converged to about 0.3% by its stress, with any steps made between relaxations in fixed cells.", "The space group and the ground state are the bulk crystal's, as are the sizes of the errors in the later notes, though their warnings about the method hold for the layer too."], "caution": "Some of these results are doubtful; see the notes after them.", "values": {"exfoliation_energy_meV_per_Å2": 21.3, "exfoliation_energy_meV_per_atom": 78, "layer_band_gap_eV": 0.0, "layer_states_at_fermi_level_per_eV_per_atom": 0.17, "layer_band_overlap_eV": 0.18, "layer_work_function_eV": 4.7, "layer_magnetic_order": "none", "layer_thickness_between_outermost_nuclei_Å": 4.1, "layer_strain_when_freed_percent": {"least": -1.0, "greatest": 0.0}, "layer_spacing_in_the_crystal_Å": 7.07, "shortest_contact_between_layers_Å": 3.99}, "structure": {"free_layer": {"layer_group_in_its_standard_setting": "p2_1/m11", "cell": {"a": 3.461, "b": 6.322, "gamma": 90.0}, "columns": ["element", "x", "y", "height_Å"], "atoms": [["Mo", 0.75, 0.1809, -0.094], ["Mo", 0.25, 0.8191, 0.094], ["Te", 0.25, 0.0796, -2.052], ["Te", 0.75, 0.571, -1.476], ["Te", 0.25, 0.429, 1.476], ["Te", 0.75, 0.9204, 2.052]], "relaxed_in": "r²SCAN+rVV10"}, "bulk_crystal": {"cell": {"a": 3.494, "b": 6.324, "c": 14.144}, "sites": [["Mo", "2a", 0, 0.0423, 0], ["Mo", "2a", 0, 0.5978, 0.4857], ["Te", "2a", 0, 0.2053, 0.3905], ["Te", "2a", 0, 0.3014, 0.8477], ["Te", "2a", 0, 0.6495, 0.095], ["Te", "2a", 0, 0.8554, 0.638]], "relaxed_in": "r²SCAN+rVV10", "starting_structure": "a calculated one from the Alexandria database"}}, "ground_state": {"method": "r²SCAN+rVV10", "program": "dft", "energy_above_hull_meV_per_atom": 15, "magnetic_order": "none"}, "notes_on_the_results": {"notes": ["The layer's bands overlap only slightly, and the method makes gaps too narrow, so the real layer may have one.", "The remaining notes are on the crystal's structure and ground state.", "The crystal lies 15 meV per atom above another structure of this formula, a measured one (COD 9009147) in space group P6_3/mmc."]}, "run_times": {"this_property": ["r²SCAN+rVV10 single point, 9 runs: from 20 s (6 atoms, 144 k-points, spin-polarised, cell with vacuum) to 82 s (12 atoms, 720 k-points) on 16 vCPUs (AMD EPYC), summing to 7.5 min.", "r²SCAN+rVV10 single point, 2 runs (6 atoms, 144 k-points, cell with vacuum): 29 to 49 s each on 4 vCPUs (AMD EPYC).", "r²SCAN+rVV10 relaxation in a fixed cell, 4 runs (6 atoms, 144 k-points, cell with vacuum, 5 steps): 12 to 17 s each on 16 vCPUs (AMD EPYC), summing to 55 s.", "r²SCAN+rVV10 single point with band energies, 3 runs (6 atoms, 144 k-points, cell with vacuum): from 9 s (bands at 43 k-points) to 13 s (bands at 188 k-points) on 16 vCPUs (AMD EPYC), summing to 32 s.", "Together these used 2.5 vCPU-hours."]}}